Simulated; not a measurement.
{"formula": "La3Ga3Al2SnO14", "space_group": "P321", "property": "Seebeck coefficient against doping and temperature", "of": {"carriers": "holes"}, "method": {"name": "Boltzmann equation at a constant relaxation time, on HSE06's bands with spin–orbit coupling, as our own script fitted them to its levels and r²SCAN's", "program": "The DFT code and BoltzTraP2 26.3.1", "known_error": "In our only tests with gaps over 1 eV in r²SCAN, on three oxides and TiCoSb, whose gaps reach 2.2 eV, it fell short of all 14 measured coefficients, typically by a third."}, "notes": ["BoltzTraP2 interpolated the bands from 51 k-points that symmetry leaves distinct, and misses further points near the edges by about 3 meV.", "Each mass is that of one parabolic band with as many holes and the same conductivity or Seebeck coefficient.", "The values without an axis are for grains of all orientations side by side.", "While one sign of carrier conducts, the coefficient depends on how the relaxation time changes with energy, and not on its length. The second set of values has scattering in proportion to the density of states, which in doped crystals missed measurements by more, nearly always falling short, and sometimes had the wrong sign.", "Doping only moves the Fermi level in the static crystal's bands, which is crude at 10²¹ per cm³. Phonon drag and polarons are left out, and whether the crystal can be so doped or so heated isn't calculated.", "The remaining notes are on the crystal's structure and ground state.", "The gap in r²SCAN is typically 20 to 30% too narrow, by our tests."], "caution": "Some of these results are doubtful; see the notes after them.", "structure": {"cell": {"a": 8.248, "c": 5.129}, "sites": [["La", "3e", 0.4299, 0, 0], ["Ga", "3f", 0.7525, 0, 0.5], ["Al", "2d", "1/3", "2/3", 0.4638], ["Sn", "1a", 0, 0, 0], ["O", "2d", "1/3", "2/3", 0.8024], ["O", "6g", 0.0857, 0.2286, 0.7603], ["O", "6g", 0.1529, 0.6877, 0.3126]], "relaxed_in": "r²SCAN", "starting_structure": "a calculated one from the Materials Project"}, "values": {"net_doping_per_cm3": [1e+18, 1e+19, 1e+20, 1e+21], "seebeck_coefficient_microvolt_per_K": {"300 K": [716, 518, 322, 143], "600 K": [794, 596, 398, 202], "900 K": [835, 636, 438, 241]}, "seebeck_coefficient_with_scattering_by_density_of_states_microvolt_per_K": {"300 K": [632, 434, 240, 69], "600 K": [730, 532, 335, 143], "900 K": [785, 587, 388, 193]}, "seebeck_coefficient_by_axis_microvolt_per_K": {"a": {"300 K": [715, 517, 322, 144], "600 K": [791, 593, 394, 198], "900 K": [829, 630, 432, 234]}, "c": {"300 K": [719, 521, 325, 142], "600 K": [806, 607, 410, 217], "900 K": [854, 656, 458, 262]}}, "conductivity_over_relaxation_time_1e18_per_ohm_m_s": {"300 K": [0.0063, 0.063, 0.63, 5.6], "600 K": [0.0039, 0.039, 0.39, 3.5], "900 K": [0.0026, 0.026, 0.26, 2.4]}, "conductivity_over_relaxation_time_by_axis_1e18_per_ohm_m_s": {"a": {"300 K": [0.0075, 0.075, 0.75, 6.7], "600 K": [0.0046, 0.046, 0.46, 4.1], "900 K": [0.003, 0.03, 0.3, 2.8]}, "c": {"300 K": [0.0039, 0.039, 0.39, 3.5], "600 K": [0.0025, 0.025, 0.25, 2.3], "900 K": [0.0018, 0.018, 0.18, 1.7]}}, "fermi_level_below_the_valence_band_top_eV": {"300 K": [-0.15, -0.09, -0.02, 0.05], "600 K": [-0.37, -0.25, -0.13, 0.0], "900 K": [-0.61, -0.43, -0.25, -0.07]}, "conductivity_mass_in_electron_masses": {"300 K": [4.5, 4.5, 4.5, 5.0], "600 K": [7.1, 7.2, 7.2, 8.0], "900 K": [11, 11, 11, 12]}, "seebeck_mass_in_electron_masses": {"300 K": [5.6, 5.6, 5.6, 5.7], "600 K": [5.1, 5.1, 5.1, 4.9], "900 K": [4.7, 4.7, 4.7, 4.5]}, "highest_power_factor_over_relaxation_time_1e10_W_per_m_K2_s": {"300 K": 12, "600 K": 14, "900 K": 14}, "doping_at_that_power_factor_per_cm3": {"300 K": 8e+20, "600 K": 1e+21, "900 K": 1e+21}, "seebeck_coefficient_at_that_power_factor_microvolt_per_K": {"300 K": 163, "600 K": 202, "900 K": 241}, "gap_of_these_bands_eV": 5.51}, "ground_state": {"method": "r²SCAN", "program": "dft", "energy_above_hull_meV_per_atom": 17, "magnetic_order": "none"}, "notes_on_the_results": {"notes": ["The bands are r²SCAN's, corrected by a fit to HSE06's own levels at 36 k-points. Near the edges the fit misses a point that is left out of it by about 5 meV, on average.", "The bands have a gap of 5.51 eV, against a gap of 4.48 eV in r²SCAN with spin–orbit coupling. HSE06 places f bands only roughly, so these results would be unreliable if the narrow f bands of La lay near a band edge, which this calculation doesn't tell.", "Within 0.3 eV of their top, the valence bands have maxima at A (one valley), at A (one valley, 0.04 eV lower), at a point near k = (0, 0.27, 0.03) (one valley, in one spin–orbit branch, 0.09 eV lower), at a point near k = (0.15, 0.15, 0) (one valley, in one spin–orbit branch, 0.09 eV lower) and further off at other points. Here k is in the reciprocal axes of the conventional cell. Valleys with a barrier of under 15 meV between them count as one. Where the coupling parts the spins, a valley that is named for a point may lie beside it.", "The highest power factor is sought among the dopings of 10¹⁷ to 10²¹ per cm³ that give the coefficient the carriers' own sign, and leave the Fermi level within 0.5 eV of the gap. At 600 and 900 K it is still rising at one of those limits."]}, "run_times": {"this_property": ["r²SCAN+SOC single point with band energies, 5 runs (23 atoms, 36 k-points): from 19 s (bands at 9 k-points) to 1.9 min (bands at 52 k-points) on 16 vCPUs, summing to 4.0 min.", "Gaussian-process model of a hybrid's correction to the bands, 3 runs: 1 to 3 s each on 4 vCPUs (AMD EPYC), summing to 6 s.", "HSE06+SOC single point with band energies, 3 runs (23 atoms, 16 k-points, light settings): from 2.6 min (bands at 9 k-points) to 5.6 min (bands at 12 k-points) on 32 vCPUs, summing to 14 min.", "BoltzTraP2, band interpolation and Boltzmann transport (23 atoms, 40 bands, 51 irreducible k-points): 15 s on 4 vCPUs (AMD EPYC).", "BoltzTraP2, band interpolation and search for valleys (23 atoms, 40 bands, 51 irreducible k-points): 5 s on 4 vCPUs (AMD EPYC).", "Together these used 8.3 vCPU-hours."]}}